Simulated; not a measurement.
{"formula": "Hf4CoPd", "space_group": "P4/mcc", "property": "Bader charges", "method": {"name": "r²SCAN, with Bader's analysis of the density", "program": "our DFT code", "known_error": "In our tests on over 100 crystals, our DFT code's and VASP's mean charges of an element differed by 0.01 e in the median, and by about 0.3 e at most, in perchlorates, where our DFT code's match a calculation with all the electrons."}, "notes": ["A Bader charge is not an oxidation state: in a salt it's usually smaller, and in an alloy it also counts how the atoms share the space.", "Our own script averages the atoms' charges, and gives any maximum of the density on a bond between two like atoms of a non-metal or metalloid to those atoms.", "Electrons between the atoms, as in an electride, count as an atom's unless the density has a maximum there.", "The values leave out spin–orbit coupling.", "The remaining notes are on the crystal's structure and ground state.", "r²SCAN puts the magnetic metals Cr, Fe and Co too low in energy beside many of their compounds, so one that has been made can seem unstable, most of all where that element is among its competing phases."], "caution": "The crystal's structure or ground state is in some doubt; see the notes after the results.", "structure": {"cell": {"a": 6.419, "c": 5.429}, "sites": [["Hf", "8m", 0.1528, 0.3212, 0], ["Co", "2a", 0, 0, 0.25], ["Pd", "2c", 0.5, 0.5, 0.25]], "relaxed_in": "r²SCAN", "starting_structure": "a calculated one from the Alexandria database"}, "values": {"mean_charges_e": {"Hf": 0.89, "Co": -1.99, "Pd": -1.59}, "mean_basin_volumes_Å3": {"Hf": 17.8, "Co": 18.8, "Pd": 21.8}}, "ground_state": {"method": "r²SCAN", "program": "our DFT code", "energy_above_hull_meV_per_atom": 57, "magnetic_order": "antiferromagnetic", "kind_of_order_is_decided_in_this_method": false}, "notes_on_the_results": {"notes": ["The remaining notes are on the crystal's structure and ground state.", "The magnetic order is undecided, since the lowest states are too close to rank with confidence. DFT often gives a metal weak moments that the real one lacks, so this one's may not be real."]}, "run_times": {"this_property": ["Our DFT code, r²SCAN single point with Bader charges (24 atoms, 192 k-points, spin-polarised): 1.8 min on 16 vCPUs (AMD EPYC)."]}}